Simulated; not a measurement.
{"formula": "Nb3WSe8", "space_group": "Cm", "property": "magnetic ground state among collinear orders", "method": {"name": "r²SCAN+rVV10", "program": "dft", "known_error": "On metals with no moment on V to Ni or in an f shell in our tests, it told rightly whether a magnet has a net moment or is an antiferromagnet in 4 of 7, gave moments to 7 of 18 that have no magnetic order, and made weak magnets' moments several times too large. Its competing phases and elements may have used any of our builds. Put on one zero, their energies agreed within 0.13 meV per atom in nine of ten, but about one magnetic run in fifty ended in another state."}, "notes": ["The moments are spins alone, and a site's is that within a sphere whose radius is about 0.4 of its atom's shortest bond.", "A label such as Nb1 counts that element's sites, in the structure's order.", "The values with spin–orbit coupling rest on a further run, with no atom moved and the spins started along c. All the others leave it out.", "r²SCAN+rVV10 can give a metal moments that are too large, or that the real one lacks, and can choose the wrong order."], "caution": "Some of these results are doubtful; see the notes after them.", "structure": {"cell": {"a": 25.885, "b": 3.423, "c": 5.935, "beta": 94.3}, "sites": [["Nb", "2a", 0, 0, 0], ["Nb", "2a", 0.2501, 0, 0.7396], ["Nb", "2a", 0.4998, 0, 0.5026], ["W", "2a", 0.7502, 0, 0.2614], ["Se", "2a", 0.0649, 0, 0.3554], ["Se", "2a", 0.1878, 0, 0.0678], ["Se", "2a", 0.3126, 0, 0.1087], ["Se", "2a", 0.4346, 0, 0.8126], ["Se", "2a", 0.5656, 0, 0.8553], ["Se", "2a", 0.6848, 0, 0.5579], ["Se", "2a", 0.8157, 0, 0.6009], ["Se", "2a", 0.9351, 0, 0.3126]], "relaxed_in": "r²SCAN+rVV10", "starting_structure": "a calculated one from the Alexandria database"}, "values": {"magnetic_order": "antiferromagnetic", "kind_of_order_is_decided_in_this_method": true, "net_moment_μB_per_formula_unit": 0.0, "site_moments_μB": {"Nb1": [0.5, -0.5], "Nb2": [0.25, -0.25], "Nb3": [0.15, -0.15], "W": [0.17, -0.17]}, "with_spin_orbit": {"sizes_of_spin_moments_μB": {"Nb": {"from": 0.15, "to": 0.49}, "W": 0.16}}, "without_it_on_the_same_k_points": {"sizes_of_spin_moments_μB": {"Nb": {"from": 0.15, "to": 0.5}, "W": 0.17}}, "list_of_orders": [{"order": "spins opposed in all of the Nb1–Nb1 pairs at 5.94 Å (0.1 μB on W)", "energy_meV_per_magnetic_atom": -10.4}, {"order": "spins opposed in half of the Nb1–Nb3 pairs at 3.43 Å, all of the Nb1–Nb1 pairs at 5.94 Å and all of the Nb2–Nb3 pairs at 6.71 Å (0.1 μB on W)", "energy_meV_per_magnetic_atom": -9.0}, {"order": "spins opposed in half of the Nb1–Nb3 pairs at 3.43 Å, all of the Nb1–Nb1 pairs at 5.94 Å and none of the Nb2–Nb3 pairs at 6.71 Å (0.1 μB on W)", "energy_meV_per_magnetic_atom": -8.3}, {"order": "parallel spins (no moment on W)", "energy_meV_per_magnetic_atom": 0}]}, "ground_state": {"method": "r²SCAN+rVV10", "program": "dft", "energy_above_hull_meV_per_atom": 12}, "notes_on_the_results": {"notes": ["By their coarse meshes of k-points, the list's energies can be several meV off.", "Spins are parallel out to 3.42 Å, and opposed in all of the Nb1–Nb1 pairs at 5.93 Å and in 2/3 at 6.85 Å. That leaves out the Nb atoms with smaller moments. The spins form alternating (001) layers, 5.9 Å apart.", "This is the lowest state found from 14 collinear starts. The list's distances and energies, per magnetic atom, are from rougher runs with fewer k-points, on the structure relaxed from parallel spins. The order that ends lowest has all of Nb2–W at 3.34 Å and all of Nb1–Nb1 at 5.94 Å opposed. With the two compared states relaxed and with the full k-points, this state lies 16.3 meV per magnetic atom below parallel spins. The list leaves out further states, from −4.0 up. The atoms that count as magnetic here are 1/3 of the Nb.", "The ground state's bands, in r²SCAN+rVV10, touch or overlap only slightly, and that functional can close a real gap."]}}